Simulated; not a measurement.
{"material": "amorphous La₀.₈Al₀.₂O₁.₂₉N₀.₁₄ on GaN", "family": "amorphous insulators on GaN and silicon carbide", "design": {"channel": "GaN", "host": "La", "guest": "Al", "share": 0.2, "nitrogen": 0.1}, "what": "one periodic stack of amorphous La₀.₈Al₀.₂O₁.₂₉N₀.₁₄ and GaN(0001), with two interfaces", "formula": "Al8Ga120La33H18N127O60", "method": "Quenched from the melt with the learned potential PET-MAD, and partly relaxed in r²SCAN with the channel's inner planes held. The barriers use this stack's line-up, HSE06 edges for the channel, and dielectric-dependent PBE0 edges for the vibrating glass. The channel is two mirrored halves, whose backs are capped with hydrogen and face each other across a gap.", "check_against_measurements": {"summary": "Barriers for holes were compared with 18 photoemission values from three groups, mostly of simple oxides on GaN. A change of insulator within one group's values was 0.63 eV off, against 1.03 eV for predicting no change, but among the metal oxides alone it was hardly better than predicting no change. Barriers for electrons failed the same check (1.6 eV off, no better than no change), and oxynitrides, the interface's own dipole and the other properties are unchecked.", "properties": {"barrier for holes": {"bar": "missed, with an error in a change of 0.63 eV, where 0.5 was allowed and predicting no change gives 1.03", "least_change_taken_as_resolved": "0.65 eV"}}, "failed": {"barrier for electrons": "an error in a change of 1.63 eV, against a bar of 0.50 and 1.60 for predicting no change"}}, "known_limit": "Against 12 measured cases on GaN and SiC, ten of this method's conduction edges were within about 0.8 eV, as often high as low. MgO's was about 3 eV too low, and that of an oxide of Al and Ti 1.5 eV too high. So a change in the barrier for electrons between insulators was no better than predicting none.", "caveats": ["By our own rule, a cell is partly crystallised if its cations' strongest Bragg peak is over half a perfect crystal's. Glassy ones have 0.15 to 0.4 of it, and some lie between.", "The hybrid's gaps of these glasses can miss those of real films by about 2 eV either way. Silica's is 9.9 eV against a measured 8.9 (Afanas'ev and Stesmans, 2000), and MgO's barriers on GaN are 2.3 eV for holes and 0.1 for electrons, against a measured 1.2 and 2.8 (Supardan and colleagues, 2019)."], "against_photoemission": "This very pair wasn't compared. In the check's La₂O₃ on GaN, the barrier for holes is 0.97 eV below one group's measured value. Nitrogen moves the valence edge, and this design may miss by another amount.", "quench_ps": 13.8, "partly_crystallised": false, "strongest_bragg_peak_of_the_cations": 0.208, "barriers_ev": {"electrons": 1.343, "holes": -0.323}, "r2scan_gap_at_one_k_point_ev": 1.663, "largest_force_left_ev_angstrom": 0.056, "structure_from_learned_potential": {"lattice_angstrom": [[9.567, 5.524, 0.0], [-9.567, 5.524, 0.0], [0.0, 0.0, 48.282]], "sites_fractional": [["Ga", 0.9929, 0.494, 0.5805], ["Ga", 0.1693, 0.8425, 0.583], ["Ga", 0.9971, 0.0178, 0.5773], ["Ga", 0.1475, 0.3119, 0.5816], ["Ga", 0.3191, 0.6565, 0.5827], ["Ga", 0.3296, 0.1646, 0.5816], ["Ga", 0.5012, 0.5022, 0.5796], ["Ga", 0.6657, 0.8298, 0.58], ["Ga", 0.5033, 0.9949, 0.5837], ["Ga", 0.6703, 0.3325, 0.5749], ["Ga", 0.8393, 0.6724, 0.5802], ["Ga", 0.8556, 0.1678, 0.5832], ["N", 0.1593, 0.6692, 0.5689], ["N", 0.3405, 0.0028, 0.5691], ["N", 0.1736, 0.1676, 0.5647], ["N", 0.324, 0.4892, 0.57], ["N", 0.493, 0.8244, 0.5692], ["N", 0.5004, 0.3312, 0.5687], ["N", 0.6684, 0.6652, 0.5665], ["N", 0.8225, 0.9953, 0.5653], ["N", 0.6759, 0.1651, 0.5712], ["N", 0.8316, 0.503, 0.5666], ["N", 0.0032, 0.8448, 0.5687], ["N", 0.0007, 0.3371, 0.5658], ["Ga", 0.166, 0.6674, 0.528], ["Ga", 0.3341, 0.0001, 0.5282], ["Ga", 0.1681, 0.1676, 0.5257], ["Ga", 0.3308, 0.4982, 0.5282], ["Ga", 0.4987, 0.8317, 0.5281], ["Ga", 0.4983, 0.3327, 0.5269], ["Ga", 0.6674, 0.6671, 0.5267], ["Ga", 0.8315, 0.9993, 0.526], ["Ga", 0.6682, 0.1639, 0.5278], ["Ga", 0.8348, 0.5018, 0.5262], ["Ga", 0.0014, 0.8353, 0.5276], ["Ga", 0.0001, 0.3336, 0.5265], ["N", 0.0, 0.5, 0.5141], ["N", 0.1667, 0.8333, 0.5141], ["N", 0.0, 0.0, 0.5141], ["N", 0.1667, 0.3333, 0.5141], ["N", 0.3333, 0.6667, 0.5141], ["N", 0.3333, 0.1667, 0.5141], ["N", 0.5, 0.5, 0.5141], ["N", 0.6667, 0.8333, 0.5141], ["N", 0.5, 0.0, 0.5141], ["N", 0.6667, 0.3333, 0.5141], ["N", 0.8333, 0.6667, 0.5141], ["N", 0.8333, 0.1667, 0.5141], ["Ga", 0.0, 0.5, 0.4735], ["Ga", 0.1667, 0.8333, 0.4735], ["Ga", 0.0, 0.0, 0.4735], ["Ga", 0.1667, 0.3333, 0.4735], ["Ga", 0.3333, 0.6667, 0.4735], ["Ga", 0.3333, 0.1667, 0.4735], ["Ga", 0.5, 0.5, 0.4735], ["Ga", 0.6667, 0.8333, 0.4735], ["Ga", 0.5, 0.0, 0.4735], ["Ga", 0.6667, 0.3333, 0.4735], ["Ga", 0.8333, 0.6667, 0.4735], ["Ga", 0.8333, 0.1667, 0.4735], ["N", 0.1667, 0.6667, 0.4603], ["N", 0.3333, 1.0, 0.4603], ["N", 0.1667, 0.1667, 0.4603], ["N", 0.3333, 0.5, 0.4603], ["N", 0.5, 0.8333, 0.4603], ["N", 0.5, 0.3333, 0.4603], ["N", 0.6667, 0.6667, 0.4603], ["N", 0.8333, 1.0, 0.4603], ["N", 0.6667, 0.1667, 0.4603], ["N", 0.8333, 0.5, 0.4603], ["N", 0.0, 0.8333, 0.4603], ["N", 1.0, 0.3333, 0.4603], ["Ga", 0.1667, 0.6667, 0.4197], ["Ga", 0.3333, 1.0, 0.4197], ["Ga", 0.1667, 0.1667, 0.4197], ["Ga", 0.3333, 0.5, 0.4197], ["Ga", 0.5, 0.8333, 0.4197], ["Ga", 0.5, 0.3333, 0.4197], ["Ga", 0.6667, 0.6667, 0.4197], ["Ga", 0.8333, 1.0, 0.4197], ["Ga", 0.6667, 0.1667, 0.4197], ["Ga", 0.8333, 0.5, 0.4197], ["Ga", 0.0, 0.8333, 0.4197], ["Ga", 1.0, 0.3333, 0.4197], ["N", 0.0, 0.5, 0.4065], ["N", 0.1667, 0.8333, 0.4065], ["N", 0.0, 0.0, 0.4065], ["N", 0.1667, 0.3333, 0.4065], ["N", 0.3333, 0.6667, 0.4065], ["N", 0.3333, 0.1667, 0.4065], ["N", 0.5, 0.5, 0.4065], ["N", 0.6667, 0.8333, 0.4065], ["N", 0.5, 0.0, 0.4065], ["N", 0.6667, 0.3333, 0.4065], ["N", 0.8333, 0.6667, 0.4065], ["N", 0.8333, 0.1667, 0.4065], ["Ga", 0.0, 0.5, 0.366], ["Ga", 0.1667, 0.8333, 0.366], ["Ga", 0.0, 0.0, 0.366], ["Ga", 0.1667, 0.3333, 0.366], ["Ga", 0.3333, 0.6667, 0.366], ["Ga", 0.3333, 0.1667, 0.366], ["Ga", 0.5, 0.5, 0.366], ["Ga", 0.6667, 0.8333, 0.366], ["Ga", 0.5, 0.0, 0.366], ["Ga", 0.6667, 0.3333, 0.366], ["Ga", 0.8333, 0.6667, 0.366], ["Ga", 0.8333, 0.1667, 0.366], ["N", 0.1667, 0.6667, 0.3527], ["N", 0.3333, 1.0, 0.3527], ["N", 0.1667, 0.1667, 0.3527], ["N", 0.3333, 0.5, 0.3527], ["N", 0.5, 0.8333, 0.3527], ["N", 0.5, 0.3333, 0.3527], ["N", 0.6667, 0.6667, 0.3527], ["N", 0.8333, 1.0, 0.3527], ["N", 0.6667, 0.1667, 0.3527], ["N", 0.8333, 0.5, 0.3527], ["N", 0.0, 0.8333, 0.3527], ["N", 1.0, 0.3333, 0.3527], ["H", 0.3333, 1.0, 0.3316], ["H", 0.1667, 0.1667, 0.3316], ["H", 0.3333, 0.5, 0.3316], ["H", 0.5, 0.8333, 0.3316], ["H", 0.6667, 0.6667, 0.3316], ["H", 0.6667, 0.1667, 0.3316], ["H", 0.8333, 0.5, 0.3316], ["H", 0.0, 0.8333, 0.3316], ["H", 1.0, 0.3333, 0.3316], ["Ga", 0.0084, 0.4996, 0.9976], ["Ga", 0.1739, 0.8344, 0.9987], ["Ga", 0.9969, 0.9959, 0.9981], ["Ga", 0.1819, 0.3302, 0.0024], ["Ga", 0.3317, 0.6607, 0.0024], ["Ga", 0.3332, 0.1873, 0.0002], ["Ga", 0.4774, 0.4795, 0.0014], ["Ga", 0.6611, 0.8381, 0.9995], ["Ga", 0.5007, 0.0069, 0.0085], ["Ga", 0.6655, 0.3347, 0.9983], ["Ga", 0.8319, 0.6639, 0.9984], ["Ga", 0.8358, 0.1703, 0.999], ["N", 0.1676, 0.6675, 0.0133], ["N", 0.3337, 0.0113, 0.0119], ["N", 0.1581, 0.1555, 0.0149], ["N", 0.331, 0.5006, 0.0175], ["N", 0.4957, 0.8361, 0.0143], ["N", 0.5064, 0.3335, 0.0156], ["N", 0.6558, 0.6612, 0.0102], ["N", 0.8314, 0.9993, 0.0124], ["N", 0.6703, 0.1716, 0.0137], ["N", 0.8373, 0.4983, 0.0113], ["N", 0.0015, 0.8306, 0.0117], ["N", 0.0082, 0.3323, 0.0121], ["Ga", 0.1658, 0.6661, 0.0536], ["Ga", 0.3306, 0.0014, 0.0542], ["Ga", 0.1649, 0.1647, 0.0546], ["Ga", 0.3331, 0.4998, 0.0562], ["Ga", 0.4998, 0.8317, 0.0551], ["Ga", 0.5013, 0.3332, 0.0548], ["Ga", 0.6651, 0.6654, 0.0526], ["Ga", 0.8341, 0.0005, 0.0531], ["Ga", 0.6698, 0.1702, 0.0546], ["Ga", 0.8343, 0.5, 0.0526], ["Ga", 0.0001, 0.8332, 0.0528], ["Ga", 0.0017, 0.334, 0.0531], ["N", 0.0, 0.5, 0.067], ["N", 0.1667, 0.8333, 0.067], ["N", 0.0, 0.0, 0.067], ["N", 0.1667, 0.3333, 0.067], ["N", 0.3333, 0.6667, 0.067], ["N", 0.3333, 0.1667, 0.067], ["N", 0.5, 0.5, 0.067], ["N", 0.6667, 0.8333, 0.067], ["N", 0.5, 0.0, 0.067], ["N", 0.6667, 0.3333, 0.067], ["N", 0.8333, 0.6667, 0.067], ["N", 0.8333, 0.1667, 0.067], ["Ga", 0.0, 0.5, 0.1076], ["Ga", 0.1667, 0.8333, 0.1076], ["Ga", 0.0, 0.0, 0.1076], ["Ga", 0.1667, 0.3333, 0.1076], ["Ga", 0.3333, 0.6667, 0.1076], ["Ga", 0.3333, 0.1667, 0.1076], ["Ga", 0.5, 0.5, 0.1076], ["Ga", 0.6667, 0.8333, 0.1076], ["Ga", 0.5, 0.0, 0.1076], ["Ga", 0.6667, 0.3333, 0.1076], ["Ga", 0.8333, 0.6667, 0.1076], ["Ga", 0.8333, 0.1667, 0.1076], ["N", 0.1667, 0.6667, 0.1208], ["N", 0.3333, 1.0, 0.1208], ["N", 0.1667, 0.1667, 0.1208], ["N", 0.3333, 0.5, 0.1208], ["N", 0.5, 0.8333, 0.1208], ["N", 0.5, 0.3333, 0.1208], ["N", 0.6667, 0.6667, 0.1208], ["N", 0.8333, 1.0, 0.1208], ["N", 0.6667, 0.1667, 0.1208], ["N", 0.8333, 0.5, 0.1208], ["N", 0.0, 0.8333, 0.1208], ["N", 1.0, 0.3333, 0.1208], ["Ga", 0.1667, 0.6667, 0.1614], ["Ga", 0.3333, 1.0, 0.1614], ["Ga", 0.1667, 0.1667, 0.1614], ["Ga", 0.3333, 0.5, 0.1614], ["Ga", 0.5, 0.8333, 0.1614], ["Ga", 0.5, 0.3333, 0.1614], ["Ga", 0.6667, 0.6667, 0.1614], ["Ga", 0.8333, 1.0, 0.1614], ["Ga", 0.6667, 0.1667, 0.1614], ["Ga", 0.8333, 0.5, 0.1614], ["Ga", 0.0, 0.8333, 0.1614], ["Ga", 1.0, 0.3333, 0.1614], ["N", 0.0, 0.5, 0.1746], ["N", 0.1667, 0.8333, 0.1746], ["N", 0.0, 0.0, 0.1746], ["N", 0.1667, 0.3333, 0.1746], ["N", 0.3333, 0.6667, 0.1746], ["N", 0.3333, 0.1667, 0.1746], ["N", 0.5, 0.5, 0.1746], ["N", 0.6667, 0.8333, 0.1746], ["N", 0.5, 0.0, 0.1746], ["N", 0.6667, 0.3333, 0.1746], ["N", 0.8333, 0.6667, 0.1746], ["N", 0.8333, 0.1667, 0.1746], ["Ga", 0.0, 0.5, 0.2152], ["Ga", 0.1667, 0.8333, 0.2152], ["Ga", 0.0, 0.0, 0.2152], ["Ga", 0.1667, 0.3333, 0.2152], ["Ga", 0.3333, 0.6667, 0.2152], ["Ga", 0.3333, 0.1667, 0.2152], ["Ga", 0.5, 0.5, 0.2152], ["Ga", 0.6667, 0.8333, 0.2152], ["Ga", 0.5, 0.0, 0.2152], ["Ga", 0.6667, 0.3333, 0.2152], ["Ga", 0.8333, 0.6667, 0.2152], ["Ga", 0.8333, 0.1667, 0.2152], ["N", 0.1667, 0.6667, 0.2284], ["N", 0.3333, 1.0, 0.2284], ["N", 0.1667, 0.1667, 0.2284], ["N", 0.3333, 0.5, 0.2284], ["N", 0.5, 0.8333, 0.2284], ["N", 0.5, 0.3333, 0.2284], ["N", 0.6667, 0.6667, 0.2284], ["N", 0.8333, 1.0, 0.2284], ["N", 0.6667, 0.1667, 0.2284], ["N", 0.8333, 0.5, 0.2284], ["N", 0.0, 0.8333, 0.2284], ["N", 1.0, 0.3333, 0.2284], ["H", 0.3333, 1.0, 0.2495], ["H", 0.1667, 0.1667, 0.2495], ["H", 0.3333, 0.5, 0.2495], ["H", 0.5, 0.8333, 0.2495], ["H", 0.6667, 0.6667, 0.2495], ["H", 0.6667, 0.1667, 0.2495], ["H", 0.8333, 0.5, 0.2495], ["H", 0.0, 0.8333, 0.2495], ["H", 1.0, 0.3333, 0.2495], ["O", 0.3566, 0.6328, 0.966], ["La", 0.5328, 0.5831, 0.7243], ["O", 0.5749, 0.4847, 0.9107], ["O", 0.7749, 0.3107, 0.7436], ["O", 0.3061, 0.1401, 0.7661], ["O", 0.4458, 0.1223, 0.7032], ["O", 0.6859, 0.211, 0.8059], ["La", 0.2394, 0.2287, 0.8068], ["Al", 0.8814, 0.9164, 0.8256], ["O", 0.7397, 0.1473, 0.7004], ["La", 0.4081, 0.4883, 0.876], ["La", 0.9673, 0.2203, 0.6785], ["La", 0.2538, 0.9456, 0.8624], ["O", 0.8163, 0.1846, 0.962], ["O", 0.973, 0.5465, 0.8108], ["N", 0.0054, 0.2301, 0.728], ["O", 0.0962, 0.9583, 0.7298], ["O", 0.4477, 0.6692, 0.8458], ["O", 0.7059, 0.8655, 0.8132], ["O", 0.1726, 0.1827, 0.6725], ["O", 0.611, 0.5009, 0.8517], ["La", 0.5532, 0.2261, 0.7681], ["O", 0.0317, 0.462, 0.6784], ["La", 0.5905, 0.5931, 0.8086], ["N", 0.3347, 0.3379, 0.973], ["O", 0.746, 0.7909, 0.9084], ["O", 0.0751, 0.7014, 0.7262], ["La", 0.8299, 0.0299, 0.9333], ["La", 0.0629, 0.6328, 0.6433], ["O", 0.2983, 0.4008, 0.739], ["La", 0.3704, 0.3744, 0.6492], ["N", 0.0036, 0.0285, 0.7993], ["La", 0.475, 0.7585, 0.6468], ["O", 0.0338, 0.4903, 0.96], ["N", 0.1981, 0.3564, 0.8458], ["O", 0.5183, 0.2979, 0.6596], ["O", 0.9532, 0.7407, 0.7786], ["La", 0.8376, 0.38, 0.9313], ["La", 0.7948, 0.6476, 0.8814], ["Al", 0.99, 0.7142, 0.8136], ["La", 0.0805, 0.169, 0.8786], ["O", 0.9943, 0.8027, 0.6742], ["O", 0.6866, 0.8184, 0.6178], ["O", 0.0765, 0.9444, 0.8907], ["O", 0.1333, 0.525, 0.7527], ["O", 0.38, 0.0137, 0.9115], ["O", 0.9331, 0.606, 0.9084], ["La", 0.2025, 0.9047, 0.7688], ["La", 0.5239, 0.8247, 0.7775], ["O", 0.0911, 0.3253, 0.7885], ["O", 0.8836, 0.7589, 0.8345], ["La", 0.6124, 0.642, 0.9439], ["O", 0.8254, 0.6742, 0.9605], ["O", 0.5043, 0.9801, 0.622], ["O", 0.5561, 0.3841, 0.7278], ["La", 0.5788, 0.2658, 0.8425], ["La", 0.4101, 0.8225, 0.938], ["Al", 0.8281, 0.8004, 0.681], ["La", 0.8669, 0.1634, 0.8051], ["O", 0.2846, 0.6366, 0.6205], ["O", 0.8492, 0.6807, 0.6187], ["O", 0.4337, 0.9677, 0.761], ["O", 0.6387, 0.8573, 0.9617], ["La", 0.2253, 0.6043, 0.7066], ["O", 0.8691, 0.028, 0.8515], ["La", 0.9391, 0.5324, 0.761], ["La", 0.3782, 0.0349, 0.6498], ["O", 0.9988, 0.9989, 0.9598], ["O", 0.1689, 0.8649, 0.6216], ["O", 0.9873, 0.2622, 0.9123], ["N", 0.0014, 0.1574, 0.608], ["O", 0.8715, 0.9679, 0.6709], ["La", 0.2079, 0.5377, 0.8196], ["O", 0.9466, 0.4532, 0.6167], ["O", 0.5329, 0.5304, 0.6175], ["N", 0.3521, 0.8272, 0.6771], ["Al", 0.6941, 0.6698, 0.6295], ["O", 0.514, 0.3548, 0.8009], ["La", 0.1985, 0.4274, 0.9383], ["O", 0.8311, 0.7526, 0.7159], ["Al", 0.0156, 0.8017, 0.7107], ["O", 0.6337, 0.259, 0.8977], ["O", 0.3929, 0.593, 0.7921], ["Al", 0.1328, 0.3642, 0.7523], ["O", 0.3281, 0.1606, 0.8462], ["La", 0.6131, 0.8834, 0.8621], ["La", 0.0514, 0.0005, 0.6389], ["O", 0.6765, 0.6685, 0.6658], ["O", 0.6346, 0.3275, 0.9606], ["La", 0.2726, 0.1945, 0.7195], ["O", 0.1712, 0.8298, 0.8181], ["O", 0.6561, 0.7134, 0.7636], ["O", 0.7499, 0.0431, 0.7591], ["O", 0.3817, 0.5478, 0.6808], ["Al", 0.5436, 0.0763, 0.8944], ["La", 0.8818, 0.9108, 0.7572], ["La", 0.5068, 0.9578, 0.7129], ["O", 0.4537, 0.7432, 0.7319], ["Al", 0.8235, 0.1838, 0.7343], ["O", 0.3729, 0.6244, 0.9118], ["La", 0.0339, 0.8273, 0.9347], ["La", 0.4438, 0.2569, 0.9289], ["N", 0.5068, 0.0209, 0.8581], ["La", 0.6614, 0.3282, 0.6944], ["O", 0.2174, 0.8424, 0.9615], ["O", 0.2735, 0.3015, 0.9082], ["O", 0.2944, 0.1641, 0.6193], ["O", 0.6147, 0.9788, 0.9091]]}, "structure_after_r2scan": {"lattice_angstrom": [[9.567, 5.524, 0.0], [-9.567, 5.524, 0.0], [0.0, 0.0, 48.282]], "sites_fractional": [["Ga", 0.9951, 0.4947, 0.5804], ["Ga", 0.1714, 0.8437, 0.5832], ["Ga", 0.9988, 0.0186, 0.5776], ["Ga", 0.1491, 0.3121, 0.5818], ["Ga", 0.3208, 0.658, 0.5827], ["Ga", 0.3321, 0.1657, 0.5817], ["Ga", 0.5033, 0.5039, 0.5798], ["Ga", 0.668, 0.8312, 0.5802], ["Ga", 0.5049, 0.9963, 0.5838], ["Ga", 0.6727, 0.3343, 0.5757], ["Ga", 0.8408, 0.6727, 0.5802], ["Ga", 0.8575, 0.1687, 0.5836], ["N", 0.161, 0.6703, 0.5687], ["N", 0.3423, 0.0037, 0.5689], ["N", 0.1756, 0.168, 0.5647], ["N", 0.326, 0.4906, 0.57], ["N", 0.4951, 0.8256, 0.5692], ["N", 0.5027, 0.333, 0.5687], ["N", 0.6704, 0.6666, 0.5664], ["N", 0.8243, 0.9966, 0.5653], ["N", 0.6771, 0.1665, 0.571], ["N", 0.8335, 0.5038, 0.5665], ["N", 0.0048, 0.8456, 0.5687], ["N", 0.0022, 0.3371, 0.5658], ["Ga", 0.1661, 0.6677, 0.5282], ["Ga", 0.3344, 0.0003, 0.5283], ["Ga", 0.1683, 0.1677, 0.5259], ["Ga", 0.3307, 0.4981, 0.5285], ["Ga", 0.4989, 0.8319, 0.5284], ["Ga", 0.4987, 0.3328, 0.5272], ["Ga", 0.6677, 0.6673, 0.5268], ["Ga", 0.8316, 0.9995, 0.5262], ["Ga", 0.6685, 0.1642, 0.5282], ["Ga", 0.8347, 0.5018, 0.5264], ["Ga", 0.0016, 0.8356, 0.5278], ["Ga", 0.0003, 0.3335, 0.5267], ["N", 0.0, 0.5, 0.5141], ["N", 0.1667, 0.8333, 0.5141], ["N", 0.0, 0.0, 0.5141], ["N", 0.1667, 0.3333, 0.5141], ["N", 0.3333, 0.6667, 0.5141], ["N", 0.3333, 0.1667, 0.5141], ["N", 0.5, 0.5, 0.5141], ["N", 0.6667, 0.8333, 0.5141], ["N", 0.5, 0.0, 0.5141], ["N", 0.6667, 0.3333, 0.5141], ["N", 0.8333, 0.6667, 0.5141], ["N", 0.8333, 0.1667, 0.5141], ["Ga", 0.0, 0.5, 0.4735], ["Ga", 0.1667, 0.8333, 0.4735], ["Ga", 0.0, 0.0, 0.4735], ["Ga", 0.1667, 0.3333, 0.4735], ["Ga", 0.3333, 0.6667, 0.4735], ["Ga", 0.3333, 0.1667, 0.4735], ["Ga", 0.5, 0.5, 0.4735], ["Ga", 0.6667, 0.8333, 0.4735], ["Ga", 0.5, 0.0, 0.4735], ["Ga", 0.6667, 0.3333, 0.4735], ["Ga", 0.8333, 0.6667, 0.4735], ["Ga", 0.8333, 0.1667, 0.4735], ["N", 0.1667, 0.6667, 0.4603], ["N", 0.3333, 1.0, 0.4603], ["N", 0.1667, 0.1667, 0.4603], ["N", 0.3333, 0.5, 0.4603], ["N", 0.5, 0.8333, 0.4603], ["N", 0.5, 0.3333, 0.4603], ["N", 0.6667, 0.6667, 0.4603], ["N", 0.8333, 1.0, 0.4603], ["N", 0.6667, 0.1667, 0.4603], ["N", 0.8333, 0.5, 0.4603], ["N", 0.0, 0.8333, 0.4603], ["N", 1.0, 0.3333, 0.4603], ["Ga", 0.1667, 0.6667, 0.4197], ["Ga", 0.3333, 1.0, 0.4197], ["Ga", 0.1667, 0.1667, 0.4197], ["Ga", 0.3333, 0.5, 0.4197], ["Ga", 0.5, 0.8333, 0.4197], ["Ga", 0.5, 0.3333, 0.4197], ["Ga", 0.6667, 0.6667, 0.4197], ["Ga", 0.8333, 1.0, 0.4197], ["Ga", 0.6667, 0.1667, 0.4197], ["Ga", 0.8333, 0.5, 0.4197], ["Ga", 0.0, 0.8333, 0.4197], ["Ga", 1.0, 0.3333, 0.4197], ["N", 0.0, 0.5, 0.4065], ["N", 0.1667, 0.8333, 0.4065], ["N", 0.0, 0.0, 0.4065], ["N", 0.1667, 0.3333, 0.4065], ["N", 0.3333, 0.6667, 0.4065], ["N", 0.3333, 0.1667, 0.4065], ["N", 0.5, 0.5, 0.4065], ["N", 0.6667, 0.8333, 0.4065], ["N", 0.5, 0.0, 0.4065], ["N", 0.6667, 0.3333, 0.4065], ["N", 0.8333, 0.6667, 0.4065], ["N", 0.8333, 0.1667, 0.4065], ["Ga", 0.0, 0.5, 0.366], ["Ga", 0.1667, 0.8333, 0.366], ["Ga", 0.0, 0.0, 0.366], ["Ga", 0.1667, 0.3333, 0.366], ["Ga", 0.3333, 0.6667, 0.366], ["Ga", 0.3333, 0.1667, 0.366], ["Ga", 0.5, 0.5, 0.366], ["Ga", 0.6667, 0.8333, 0.366], ["Ga", 0.5, 0.0, 0.366], ["Ga", 0.6667, 0.3333, 0.366], ["Ga", 0.8333, 0.6667, 0.366], ["Ga", 0.8333, 0.1667, 0.366], ["N", 0.1667, 0.6667, 0.3527], ["N", 0.3333, 1.0, 0.3527], ["N", 0.1667, 0.1667, 0.3527], ["N", 0.3333, 0.5, 0.3527], ["N", 0.5, 0.8333, 0.3527], ["N", 0.5, 0.3333, 0.3527], ["N", 0.6667, 0.6667, 0.3527], ["N", 0.8333, 1.0, 0.3527], ["N", 0.6667, 0.1667, 0.3527], ["N", 0.8333, 0.5, 0.3527], ["N", 0.0, 0.8333, 0.3527], ["N", 1.0, 0.3333, 0.3527], ["H", 0.3333, 1.0, 0.3316], ["H", 0.1667, 0.1667, 0.3316], ["H", 0.3333, 0.5, 0.3316], ["H", 0.5, 0.8333, 0.3316], ["H", 0.6667, 0.6667, 0.3316], ["H", 0.6667, 0.1667, 0.3316], ["H", 0.8333, 0.5, 0.3316], ["H", 0.0, 0.8333, 0.3316], ["H", 1.0, 0.3333, 0.3316], ["Ga", 0.0082, 0.4997, 0.9976], ["Ga", 0.1729, 0.8339, 0.9987], ["Ga", 0.9966, 0.9961, 0.9981], ["Ga", 0.1815, 0.33, 0.0021], ["Ga", 0.3312, 0.661, 0.0023], ["Ga", 0.3328, 0.1874, 0.9998], ["Ga", 0.4761, 0.4791, 0.0011], ["Ga", 0.6607, 0.8389, 0.9994], ["Ga", 0.5005, 0.0069, 0.0079], ["Ga", 0.6646, 0.3349, 0.9983], ["Ga", 0.8322, 0.6636, 0.9982], ["Ga", 0.8351, 0.1707, 0.9989], ["N", 0.1674, 0.6676, 0.0136], ["N", 0.3333, 0.0111, 0.012], ["N", 0.1582, 0.1558, 0.015], ["N", 0.3304, 0.5004, 0.0174], ["N", 0.4955, 0.8363, 0.0144], ["N", 0.5054, 0.3335, 0.0156], ["N", 0.6559, 0.6616, 0.01], ["N", 0.8313, 0.9998, 0.0125], ["N", 0.6696, 0.1718, 0.0138], ["N", 0.837, 0.4981, 0.0116], ["N", 0.0011, 0.8308, 0.0119], ["N", 0.008, 0.3323, 0.0122], ["Ga", 0.1657, 0.6661, 0.0535], ["Ga", 0.3307, 0.0016, 0.0538], ["Ga", 0.1649, 0.1648, 0.0544], ["Ga", 0.3331, 0.4998, 0.0559], ["Ga", 0.4997, 0.832, 0.0548], ["Ga", 0.5012, 0.3333, 0.0546], ["Ga", 0.6649, 0.6652, 0.0522], ["Ga", 0.8341, 0.0006, 0.0529], ["Ga", 0.6695, 0.1701, 0.0543], ["Ga", 0.8343, 0.4999, 0.0524], ["Ga", 0.0, 0.8332, 0.0526], ["Ga", 0.0019, 0.334, 0.0529], ["N", 0.0, 0.5, 0.067], ["N", 0.1667, 0.8333, 0.067], ["N", 0.0, 0.0, 0.067], ["N", 0.1667, 0.3333, 0.067], ["N", 0.3333, 0.6667, 0.067], ["N", 0.3333, 0.1667, 0.067], ["N", 0.5, 0.5, 0.067], ["N", 0.6667, 0.8333, 0.067], ["N", 0.5, 0.0, 0.067], ["N", 0.6667, 0.3333, 0.067], ["N", 0.8333, 0.6667, 0.067], ["N", 0.8333, 0.1667, 0.067], ["Ga", 0.0, 0.5, 0.1076], ["Ga", 0.1667, 0.8333, 0.1076], ["Ga", 0.0, 0.0, 0.1076], ["Ga", 0.1667, 0.3333, 0.1076], ["Ga", 0.3333, 0.6667, 0.1076], ["Ga", 0.3333, 0.1667, 0.1076], ["Ga", 0.5, 0.5, 0.1076], ["Ga", 0.6667, 0.8333, 0.1076], ["Ga", 0.5, 0.0, 0.1076], ["Ga", 0.6667, 0.3333, 0.1076], ["Ga", 0.8333, 0.6667, 0.1076], ["Ga", 0.8333, 0.1667, 0.1076], ["N", 0.1667, 0.6667, 0.1208], ["N", 0.3333, 1.0, 0.1208], ["N", 0.1667, 0.1667, 0.1208], ["N", 0.3333, 0.5, 0.1208], ["N", 0.5, 0.8333, 0.1208], ["N", 0.5, 0.3333, 0.1208], ["N", 0.6667, 0.6667, 0.1208], ["N", 0.8333, 1.0, 0.1208], ["N", 0.6667, 0.1667, 0.1208], ["N", 0.8333, 0.5, 0.1208], ["N", 0.0, 0.8333, 0.1208], ["N", 1.0, 0.3333, 0.1208], ["Ga", 0.1667, 0.6667, 0.1614], ["Ga", 0.3333, 1.0, 0.1614], ["Ga", 0.1667, 0.1667, 0.1614], ["Ga", 0.3333, 0.5, 0.1614], ["Ga", 0.5, 0.8333, 0.1614], ["Ga", 0.5, 0.3333, 0.1614], ["Ga", 0.6667, 0.6667, 0.1614], ["Ga", 0.8333, 1.0, 0.1614], ["Ga", 0.6667, 0.1667, 0.1614], ["Ga", 0.8333, 0.5, 0.1614], ["Ga", 0.0, 0.8333, 0.1614], ["Ga", 1.0, 0.3333, 0.1614], ["N", 0.0, 0.5, 0.1746], ["N", 0.1667, 0.8333, 0.1746], ["N", 0.0, 0.0, 0.1746], ["N", 0.1667, 0.3333, 0.1746], ["N", 0.3333, 0.6667, 0.1746], ["N", 0.3333, 0.1667, 0.1746], ["N", 0.5, 0.5, 0.1746], ["N", 0.6667, 0.8333, 0.1746], ["N", 0.5, 0.0, 0.1746], ["N", 0.6667, 0.3333, 0.1746], ["N", 0.8333, 0.6667, 0.1746], ["N", 0.8333, 0.1667, 0.1746], ["Ga", 0.0, 0.5, 0.2152], ["Ga", 0.1667, 0.8333, 0.2152], ["Ga", 0.0, 0.0, 0.2152], ["Ga", 0.1667, 0.3333, 0.2152], ["Ga", 0.3333, 0.6667, 0.2152], ["Ga", 0.3333, 0.1667, 0.2152], ["Ga", 0.5, 0.5, 0.2152], ["Ga", 0.6667, 0.8333, 0.2152], ["Ga", 0.5, 0.0, 0.2152], ["Ga", 0.6667, 0.3333, 0.2152], ["Ga", 0.8333, 0.6667, 0.2152], ["Ga", 0.8333, 0.1667, 0.2152], ["N", 0.1667, 0.6667, 0.2284], ["N", 0.3333, 1.0, 0.2284], ["N", 0.1667, 0.1667, 0.2284], ["N", 0.3333, 0.5, 0.2284], ["N", 0.5, 0.8333, 0.2284], ["N", 0.5, 0.3333, 0.2284], ["N", 0.6667, 0.6667, 0.2284], ["N", 0.8333, 1.0, 0.2284], ["N", 0.6667, 0.1667, 0.2284], ["N", 0.8333, 0.5, 0.2284], ["N", 0.0, 0.8333, 0.2284], ["N", 1.0, 0.3333, 0.2284], ["H", 0.3333, 1.0, 0.2495], ["H", 0.1667, 0.1667, 0.2495], ["H", 0.3333, 0.5, 0.2495], ["H", 0.5, 0.8333, 0.2495], ["H", 0.6667, 0.6667, 0.2495], ["H", 0.6667, 0.1667, 0.2495], ["H", 0.8333, 0.5, 0.2495], ["H", 0.0, 0.8333, 0.2495], ["H", 1.0, 0.3333, 0.2495], ["O", 0.3574, 0.6335, 0.9664], ["La", 0.5542, 0.5935, 0.7218], ["O", 0.5759, 0.4929, 0.9096], ["O", 0.7868, 0.3166, 0.745], ["O", 0.3159, 0.1406, 0.7668], ["O", 0.458, 0.1246, 0.7054], ["O", 0.6986, 0.2148, 0.8088], ["La", 0.2554, 0.2415, 0.8069], ["Al", 0.8773, 0.9159, 0.8263], ["O", 0.7534, 0.1538, 0.7014], ["La", 0.4048, 0.4998, 0.8743], ["La", 0.9827, 0.2305, 0.6798], ["La", 0.2546, 0.9463, 0.862], ["O", 0.8152, 0.1868, 0.9622], ["O", 0.9817, 0.5552, 0.8103], ["N", 0.0199, 0.2478, 0.7285], ["O", 0.1066, 0.9672, 0.729], ["O", 0.3962, 0.6875, 0.8505], ["O", 0.6966, 0.842, 0.8156], ["O", 0.1859, 0.1879, 0.6728], ["O", 0.6105, 0.5155, 0.8508], ["La", 0.5667, 0.2157, 0.7702], ["O", 0.0402, 0.4701, 0.6783], ["La", 0.6302, 0.5893, 0.8046], ["N", 0.3338, 0.3377, 0.9729], ["O", 0.7564, 0.799, 0.91], ["O", 0.0897, 0.7112, 0.7261], ["La", 0.8296, 0.0334, 0.9328], ["La", 0.0676, 0.6348, 0.6433], ["O", 0.3135, 0.4144, 0.7373], ["La", 0.3839, 0.3758, 0.6501], ["N", 0.999, 0.0357, 0.8004], ["La", 0.4788, 0.7592, 0.6467], ["O", 0.0335, 0.4914, 0.9603], ["N", 0.1889, 0.3574, 0.8455], ["O", 0.5302, 0.2958, 0.6604], ["O", 0.953, 0.7423, 0.7782], ["La", 0.8377, 0.3861, 0.9314], ["La", 0.7969, 0.6563, 0.8811], ["Al", 0.9984, 0.7229, 0.8128], ["La", 0.0837, 0.1702, 0.8779], ["O", 0.0064, 0.8082, 0.6739], ["O", 0.6917, 0.8215, 0.6177], ["O", 0.078, 0.944, 0.8908], ["O", 0.1598, 0.5444, 0.7549], ["O", 0.3821, 0.0218, 0.9135], ["O", 0.932, 0.6071, 0.9076], ["La", 0.213, 0.9053, 0.7678], ["La", 0.53, 0.8111, 0.7783], ["O", 0.1103, 0.3333, 0.7877], ["O", 0.8924, 0.7635, 0.8343], ["La", 0.6158, 0.6471, 0.9435], ["O", 0.8279, 0.6711, 0.9606], ["O", 0.5103, 0.9854, 0.6218], ["O", 0.5678, 0.391, 0.7284], ["La", 0.5824, 0.2694, 0.8443], ["La", 0.4087, 0.8221, 0.9377], ["Al", 0.8399, 0.8051, 0.6806], ["La", 0.8926, 0.183, 0.8086], ["O", 0.2861, 0.6405, 0.6202], ["O", 0.8507, 0.6787, 0.6185], ["O", 0.4426, 0.9619, 0.762], ["O", 0.6383, 0.8613, 0.9619], ["La", 0.2385, 0.6102, 0.7069], ["O", 0.8649, 0.0283, 0.8518], ["La", 0.9552, 0.5386, 0.7608], ["La", 0.3876, 0.0372, 0.6515], ["O", 0.9979, 0.9998, 0.96], ["O", 0.1733, 0.868, 0.6214], ["O", 0.9881, 0.2625, 0.9125], ["N", 0.0051, 0.1583, 0.6078], ["O", 0.8824, 0.9731, 0.6712], ["La", 0.2144, 0.5472, 0.8194], ["O", 0.9497, 0.4553, 0.6164], ["O", 0.5369, 0.5355, 0.6174], ["N", 0.367, 0.8345, 0.6773], ["Al", 0.6991, 0.6734, 0.6296], ["O", 0.5243, 0.3451, 0.8018], ["La", 0.1992, 0.4292, 0.9375], ["O", 0.8419, 0.7561, 0.7153], ["Al", 0.0262, 0.8086, 0.7107], ["O", 0.6364, 0.264, 0.8985], ["O", 0.4218, 0.5819, 0.7974], ["Al", 0.1524, 0.379, 0.7524], ["O", 0.3253, 0.1659, 0.8478], ["La", 0.5993, 0.886, 0.8607], ["La", 0.0625, 0.0094, 0.6396], ["O", 0.6858, 0.6741, 0.6659], ["O", 0.6331, 0.3298, 0.9608], ["La", 0.2929, 0.2044, 0.7209], ["O", 0.1789, 0.8396, 0.8165], ["O", 0.6705, 0.7234, 0.7618], ["O", 0.7571, 0.0467, 0.7587], ["O", 0.3908, 0.5534, 0.6791], ["Al", 0.5427, 0.0811, 0.8958], ["La", 0.8958, 0.926, 0.7571], ["La", 0.522, 0.9607, 0.7142], ["O", 0.466, 0.7432, 0.7312], ["Al", 0.8367, 0.1911, 0.7354], ["O", 0.3758, 0.6272, 0.9124], ["La", 0.0355, 0.8299, 0.9342], ["La", 0.4443, 0.2652, 0.928], ["N", 0.5036, 0.0312, 0.8593], ["La", 0.674, 0.3297, 0.6962], ["O", 0.2162, 0.8416, 0.9617], ["O", 0.2775, 0.3121, 0.9069], ["O", 0.3019, 0.1696, 0.6193], ["O", 0.6122, 0.9795, 0.9089]]}, "definitions": "The barrier for holes is the channel's valence edge less the insulator's, and that for electrons is the insulator's conduction edge less the channel's. By our own rule, the glass's valence edge passes over one filled level for every 20 anions, which in oxides usually puts it 0.2 to 0.7 eV under the highest, and with nitrogen can put it further. Its conduction edge passes over up to as many empty levels that are spread over fewer than ten atoms.", "run_times": ["r²SCAN and HSE06 on the channel's crystal (4 atoms): 11 s on 16 vCPUs (Intel Xeon).", "melt, quench and vibrations of the glass with PET-MAD, 6 runs (97 atoms): 1,445 to 1,793 s each on 4 vCPUs (AMD EPYC).", "r²SCAN relaxation of the glass in the DFT code, 6 runs (97 atoms): 278 to 640 s each on 16 vCPUs (AMD EPYC, Intel Xeon).", "levels of the glass in the DFT code, once with HSE06 and twice with dielectric-dependent PBE0, 6 runs (97 atoms): 256 to 972 s each on 16 vCPUs (AMD EPYC, Intel Xeon).", "melt and quench of the insulator on the channel with PET-MAD, 10 runs (276 atoms): 503 to 1,625 s each on 16 vCPUs (AMD EPYC, Intel Xeon).", "r²SCAN relaxation of the stack in the DFT code, 10 runs (366 atoms): 636 to 1,813 s each on 16 vCPUs (Intel Xeon)."]}